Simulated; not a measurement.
{"formula": "Rh7Al", "space_group": "Fm-3m", "property": "electric field gradients and quadrupole couplings", "method": {"name": "r²SCAN", "program": "dft", "known_error": "In our tests on 74 crystals, 83 quadrupole couplings of various elements lay typically 10% from the measured ones, and within 25% four times in five, though small ones can be far off."}, "notes": ["The gradients are for atoms at rest. Vzz is the tensor's principal value of largest size. A site's number counts its element's sites in the structure's order."], "structure": {"cell": {"a": 7.59}, "sites": [["Rh", "4a", 0, 0, 0], ["Rh", "24d", 0, 0.25, 0.25], ["Al", "4b", 0.5, 0.5, 0.5]], "relaxed_in": "r²SCAN", "starting_structure": "a calculated one from the Alexandria database"}, "values": {"sites": {"Rh1": {"Vzz_1e21_V_per_m2": 0.0}, "Rh2": {"Vzz_1e21_V_per_m2": 4.94, "asymmetry": 0.62, "Vzz_axis": "along ⟨110⟩ (towards a neighbouring Rh)"}, "Al": {"Vzz_1e21_V_per_m2": 0.0}}}, "ground_state": {"method": "r²SCAN", "program": "dft", "energy_above_hull_meV_per_atom": 8, "magnetic_order": "none"}, "notes_on_the_results": {"notes": ["By Löwdin's projections, Rh2's d orbitals hold 8.22 electrons, and dxy + dx²−y² − (dxz + dyz)/2 − dz² is +0.13, with z along the axis of Vzz. These counts move charge from anions to cations, so they compare only between sites with like neighbours, and to about 0.03 electron. A positive imbalance makes Vzz more positive, but uneven p orbitals, which aren't counted, often outweigh it."]}, "run_times": {"this_property": ["r²SCAN single point with electric field gradients, 2 runs (8 atoms): 11 s (12×12×12 k-mesh) and 17 s (15×15×15 k-mesh) on 4 vCPUs (AMD EPYC).", "r²SCAN single point (8 atoms, 9×9×9 k-mesh): 8 s on 4 vCPUs (AMD EPYC).", "Together these used 2.4 vCPU-minutes."]}}